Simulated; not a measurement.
{"formula": "ZrCoPtIn", "space_group": "F-43m", "property": "Bader charges", "method": {"name": "r²SCAN, with Bader's analysis of the density", "program": "our DFT code", "known_error": "In our tests on over 100 crystals, our DFT code's and VASP's mean charges of an element differed by 0.01 e in the median, and by about 0.3 e at most, in perchlorates, where our DFT code's match a calculation with all the electrons."}, "notes": ["A Bader charge is not an oxidation state: in a salt it's usually smaller, and in an alloy it also counts how the atoms share the space.", "Our own script averages the atoms' charges, and gives any maximum of the density on a bond between two like atoms of a non-metal or metalloid to those atoms.", "Electrons between the atoms, as in an electride, count as an atom's unless the density has a maximum there.", "The values leave out spin–orbit coupling.", "The remaining notes are on the crystal's structure and ground state.", "r²SCAN puts the magnetic metals Cr, Fe and Co too low in energy beside many of their compounds, so one that has been made can seem unstable, most of all where that element is among its competing phases.", "r²SCAN can give a metal moments that are too large, or that the real one lacks, and can choose the wrong order."], "caution": "The crystal's structure or ground state is in some doubt; see the notes after the results.", "structure": {"cell": {"a": 6.487}, "sites": [["Zr", "4a", 0, 0, 0], ["Co", "4c", 0.25, 0.25, 0.25], ["Pt", "4d", 0.75, 0.75, 0.75], ["In", "4b", 0.5, 0.5, 0.5]], "relaxed_in": "r²SCAN", "starting_structure": "a calculated one from the Open Quantum Materials Database"}, "values": {"mean_charges_e": {"Zr": 1.65, "Co": -0.29, "Pt": -1.7, "In": 0.34}, "mean_basin_volumes_Å3": {"Zr": 13.3, "Co": 14.9, "Pt": 23.3, "In": 16.7}}, "ground_state": {"method": "r²SCAN", "program": "our DFT code", "energy_above_hull_meV_per_atom": 37, "magnetic_order": "antiferromagnetic", "kind_of_order_is_decided_in_this_method": false}, "notes_on_the_results": {"notes": ["The remaining notes are on the crystal's structure and ground state.", "The magnetic order is undecided, since the lowest states are too close to rank with confidence."]}, "run_times": {"this_property": ["Our DFT code, r²SCAN single point with Bader charges (8 atoms, 1,728 k-points, spin-polarised): 49 s on 16 vCPUs (AMD EPYC)."]}}